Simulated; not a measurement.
{"formula": "Rb3AgS2", "space_group": "Ibam", "property": "Bader charges", "method": {"name": "r²SCAN+rVV10, with Bader's analysis of the density", "program": "our DFT code", "known_error": "In our tests on over 100 crystals, our DFT code's and VASP's mean charges of an element differed by 0.01 e in the median, and by about 0.3 e at most, in perchlorates, where our DFT code's match a calculation with all the electrons."}, "notes": ["A Bader charge is not an oxidation state: in a salt it's usually smaller, and in an alloy it also counts how the atoms share the space.", "Our own script averages the atoms' charges, and gives any maximum of the density on a bond between two like atoms of a non-metal or metalloid to those atoms.", "The remaining notes are on the crystal's structure and ground state.", "r²SCAN+rVV10 puts Cu's and Ag's filled d levels too high, so such a compound's gap is typically 0.6 to 1.1 eV too narrow, and can close."], "caution": "The crystal's structure or ground state is in some doubt; see the notes after the results.", "structure": {"cell": {"a": 7.238, "b": 13.676, "c": 8.469}, "sites": [["Rb", "4a", 0, 0, 0.25], ["Rb", "8g", 0, 0.2645, 0.25], ["Ag", "4d", 0.5, 0, 0], ["S", "8j", 0.2424, 0.3813, 0]], "relaxed_in": "r²SCAN+rVV10", "starting_structure": "a calculated one, made by putting other elements into a structure from the Materials Project or the Crystallography Open Database and relaxing it with the learned potential PET-OMat"}, "values": {"mean_charges_e": {"Rb": 0.78, "Ag": 0.14, "S": -1.25}, "mean_basin_volumes_Å3": {"Rb": 29.8, "Ag": 35.8, "S": 38.9}}, "ground_state": {"method": "r²SCAN+rVV10", "program": "our DFT code", "energy_above_hull_meV_per_atom": 58, "magnetic_order": "none"}, "notes_on_the_results": {"notes": ["The basins leave out 3% of the cell, where the density is under 0.001 electrons per bohr³.", "The remaining notes are on the crystal's structure and ground state.", "The crystal lies 58 meV per atom above another structure of this formula, one built by analogy with a form of Rb₃AgSe₂, in space group R-3c."]}, "run_times": {"this_property": ["Our DFT code, r²SCAN+rVV10 single point with Bader charges (12 atoms, 5×5×5 k-mesh): 78 s on 4 vCPUs (Intel Xeon)."]}}